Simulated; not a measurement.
{"formula": "Cu3Ag2Au2", "space_group": "C2/m", "property": "plasma frequency and Fermi velocity", "method": {"name": "r²SCAN", "program": "The DFT code and BoltzTraP2 26.3.1", "known_error": "In our tests on 28 metals, its plasma frequencies missed the measured ones by 13% in the median and were mostly too high, most of all in the magnets Fe and FeSn, at 1.7 and 2.6 times the measured."}, "notes": ["BoltzTraP2 interpolated the bands from 523 irreducible k-points. The sums over the Fermi surface are at 300 K, without spin–orbit coupling. The plasma frequency is Drude's, unscreened. All electrons are taken to have one mean free path λ, which isn't calculated. Correlations that make electrons heavier are left out."], "values": {"plasma_frequency_eV": 7.55, "rms_fermi_velocity_1e5_m_per_s": 11.0, "resistivity_times_mean_free_path_1e-16_ohm_m2": 9.77, "lowest_plasma_frequency_eV": 7.35, "highest_plasma_frequency_eV": 7.7, "resistivity_times_mean_free_path_along_best_axis_1e-16_ohm_m2": 9.26, "resistivity_times_mean_free_path_along_worst_axis_1e-16_ohm_m2": 10.3}, "structure": {"cell": {"a": 8.761, "b": 3.931, "c": 6.117, "beta": 96.17}, "sites": [["Cu", "2a", 0, 0, 0], ["Cu", "4i", 0.2756, 0, 0.8674], ["Ag", "4i", 0.1448, 0, 0.4202], ["Au", "4i", 0.4309, 0, 0.2549]], "relaxed_in": "r²SCAN", "starting_structure": "a calculated one from the Alexandria database"}, "ground_state": {"method": "r²SCAN", "program": "dft", "energy_above_hull_meV_per_atom": 49, "magnetic_order": "none"}, "notes_on_the_results": {"notes": ["The plasma frequency is 7.70 eV at 8° from the normal to the bc plane, 7.61 along b and 7.35 at 8° from c, with a root mean square of 7.55. On their own k-mesh, these sums have 0.27 states per eV and atom at the Fermi level.", "The resistivity times λ is 9.26 × 10⁻¹⁶ Ω m² at 5° from the normal to the bc plane, 9.77 along b and 10.3 at 5° from c, with a harmonic mean of 9.77."]}, "run_times": {"this_property": ["r²SCAN single point with band energies, 3 runs (7 atoms, 400 k-points): from 12 s (bands at 216 k-points) to 16 s (bands at 523 k-points) on 16 vCPUs (AMD EPYC), summing to 41 s.", "BoltzTraP2, band interpolation and Boltzmann transport, 2 runs (7 atoms, 4 bands): 9 s (216 irreducible k-points) and 9 s (523 irreducible k-points) on 4 vCPUs (AMD EPYC).", "Together these used 12 vCPU-minutes."]}}